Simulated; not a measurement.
{"formula": "SrMg3SnN4", "space_group": "Cm", "property": "large polarons", "method": {"name": "r²SCAN, by Fröhlich's model and Feynman's solution of it, from the band masses, the Born charges and the vibrations at Γ", "program": "dft", "known_error": "In our tests on six simple semiconductors and halides, the electrons' coupling lay within 20% of the value that follows from measurements in five (listed by Devreese, arXiv:cond-mat/0004497) and was half of it in CuCl (whose measured phonon we took from memory), and holes, edges of d or f bands and compounds of Pb, Bi or Po weren't tested."}, "notes": ["Spin–orbit coupling is left out. Where an edge is made of the levels of Sn, other than s levels, it can change that carrier's mass severalfold, and the other values change with the mass.", "Masses are in electron masses, at the polar phonons' energy from each band edge, and α is the Fröhlich coupling. The model leaves out short-range forces, which can trap a carrier whatever its α.", "Here k is in the reciprocal vectors of the cell that is given.", "The remaining notes are on the crystal's structure and ground state.", "The gap in r²SCAN is typically 20 to 30% too narrow, by our tests."], "caution": "Some of these results are doubtful; see the notes after them.", "values": {"electron_frohlich_coupling": 1.05, "electron_polaron_binding_meV": 48, "electron_polaron_mass_m_e": 0.27, "hole_frohlich_coupling": 3.25, "hole_polaron_binding_meV": 158, "hole_polaron_mass_m_e": null, "mean_longitudinal_polar_phonon_meV": 45}, "structure": {"cell": {"a": 12.083, "b": 3.453, "c": 8.53, "beta": 134.4}, "sites": [["Sr", "2a", 0, 0, 0], ["Mg", "2a", 0.176, 0, 0.8396], ["Mg", "2a", 0.3687, 0, 0.5541], ["Mg", "2a", 0.8035, 0, 0.1846], ["Sn", "2a", 0.6291, 0, 0.458], ["N", "2a", 0.2334, 0, 0.6591], ["N", "2a", 0.3999, 0, 0.1829], ["N", "2a", 0.5886, 0, 0.8559], ["N", "2a", 0.7475, 0, 0.3628]], "relaxed_in": "r²SCAN", "starting_structure": "a calculated one, made by putting other elements into a structure from the Materials Project or the Crystallography Open Database and relaxing it with the learned potential PET-OMat"}, "ground_state": {"method": "r²SCAN", "program": "dft", "energy_above_hull_meV_per_atom": 34, "magnetic_order": "none"}, "notes_on_the_results": {"notes": ["ε∞ is 5.68 and ε₀ is 18.0, and 1/ε∞ − 1/ε₀, as a mean over directions, is 0.120. The longitudinal polar modes that screen most lie between 14 and 90 meV. One mean stands for them only roughly.", "Electrons, at Γ: the conductivity mass is 0.23, and α uses ⟨√m⟩² = 0.22. Summed over the polar modes, α is 1.05, and with a mean phonon of 45 meV the length √(ħ/2mω) is 19.7 Å. The polaron is bound by 47.8 meV, and its mass is 0.27.", "Holes, at the zone-boundary point k = (0, 0, 0.5): the conductivity mass is 1.4, and α uses ⟨√m⟩² = 2.3. Summed over the polar modes, α is 3.25, and with a mean phonon of 47 meV the length √(ħ/2mω) is 6.0 Å. The polaron is bound by 158 meV, and its mass is 5.0. With the band's anisotropy, the coupling adds to the polaron's mass, to first order, as α = 5.56 would in a round band. By direction and band, the masses run from about 0.47 to 22 or more, so one mass stands for them only roughly. The polaron's mass counts as no value, since at so strong a coupling it rises steeply with any error in α, and the carrier may trap itself. At Γ the valence bands are within 0.03 eV of this edge, which a parabola with that conductivity mass wouldn't be, so the holes' values are rough.", "Each band within 0.12 eV of an edge is calculated out to 0.4 Å⁻¹ from it, and interpolated smoothly between the calculated directions. The conductivity mass is from the carriers' mean squared speed in those bands, by Boltzmann's weights. Their kT is set to two fifths of the phonons' energy, so that a parabolic band's current would be carried at that energy.", "For the coupling and the range of masses, a band is taken as a parabola in each direction, which understates α and the polaron's mass where it flattens further out. Where it doesn't reach the phonons' energy, the parabola is fitted where it comes nearest to that, and is rough. In the coupling, a split-off band counts by its Boltzmann factor at 300 K, or is left out if it's over 0.04 eV away and flat in some direction. A polaron's mass is the conductivity mass times the factor that Feynman's whole solution gives for the ellipsoid that best fits its band.", "With so narrow a calculated gap, ε∞ and a light band's mass can be far off, and the polarons' values with them.", "The remaining notes are on the crystal's structure and ground state.", "The crystal lies 34 meV per atom above another structure of this formula, one built by analogy with a form of SrMg₃SiN₄, in space group I4_1/a."]}, "run_times": {"this_property": ["r²SCAN DFPT Γ-point phonons, permittivity and Born charges with their ground state (9 atoms, 180 k-points, 810-point k-mesh for the density and further k-points of its own for the field's response): 2.1 min on 16 vCPUs (Intel Xeon).", "r²SCAN single point with band energies, 5 runs (9 atoms, 81 k-points): from 9 s (bands at 10 k-points) to 29 s (bands at 105 k-points) on 4 vCPUs (Intel Xeon), summing to 88 s.", "r²SCAN single point with band energies, 3 runs (9 atoms, 81 k-points, bands at 10 k-points): 12 to 17 s each on 4 vCPUs (Intel Xeon), summing to 44 s.", "Together these used 43 vCPU-minutes."]}}